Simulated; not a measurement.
{"formula": "K3Cu8S6", "space_group": "C2/m", "property": "orbital make-up of the electronic states", "method": {"name": "r²SCAN, with Löwdin's projections of the states", "program": "our DFT code", "known_error": "In our tests on 61 crystals, our DFT code and VASP agreed within 0.05 eV on a centre and 1 point on a share nine times in ten, but another choice of orbitals often changes a share by 10 to 60% of itself, and typically moves a centre by 0.1 eV, or by 0.3 for an early metal's d and 0.7 for a metal's p."}, "notes": ["Our DFT code projects the states on free atoms' orbitals, made orthogonal by Löwdin's method, and our own script averages over energy, so counts and shares are approximate.", "A shell's centre is the mean energy of the middle 80% of its filled states, over all its element's atoms, and its marks are the means around their 10% and 90% points. Its count includes its share of the bonds, so a formally empty shell has one too.", "Energies are from the Fermi level, and states are counted down to −12 eV, or −17 for K 3p and S 3p. A shell may have gaps between its marks, so its centre is a mean and needn't be a level. Weight in a distant band can pull a mark far out, and the centre too.", "Densities of states are of both spins, and are converged to about 5%, except beside narrow peaks and in dips. Those at the Fermi level are averaged over about 0.1 eV, so beside a steep edge they take in its tail.", "The empty d shell of K isn't projected on, though those of Ca, Sr and Ba are. So the other atoms' figures take in part of that weight, and can read up to about a fifth higher than they would beside one of those three.", "The rest of the states lies in shells that aren't named, such as most elements' outer s, or in no orbital, as between the atoms. Most metals' empty p shells aren't projected on, so their neighbours' counts and shares take in part of that weight."], "values": {"filled_shells": {"K 3p": {"electrons_per_atom": 6.0, "centre_eV": -14.53, "lower_mark_eV": -14.8, "upper_mark_eV": -14.1}, "Cu 3d": {"electrons_per_atom": 9.7, "centre_eV": -2.46, "lower_mark_eV": -4.3, "upper_mark_eV": -1.1}, "S 3p": {"electrons_per_atom": 5.0, "centre_eV": -3.88, "lower_mark_eV": -6.0, "upper_mark_eV": -0.7}}, "states_at_the_fermi_level_per_eV_per_atom": 0.34, "mean_states_per_eV_per_atom_in_ranges_from_the_fermi_level": {"−1.5 to 0 eV": 0.79, "−0.3 to 0 eV": 0.38, "0 to 0.3 eV": 0.2, "0 to 1.5 eV": 0.042}, "shares_at_the_fermi_level_percent": {"S 3p": 50, "Cu 3d": 46, "the rest": 3}, "states_at_the_fermi_level_per_eV_per_atom_of_its_element": {"Cu 3d": 0.33, "S 3p": 0.49}}, "structure": {"cell": {"a": 17.29, "b": 3.829, "c": 9.822, "beta": 106.74}, "sites": [["K", "2a", 0, 0, 0], ["K", "4i", 0.1925, 0, 0.2941], ["Cu", "4i", 0.0143, 0, 0.6394], ["Cu", "4i", 0.1964, 0, 0.9119], ["Cu", "4i", 0.4066, 0, 0.2048], ["Cu", "4i", 0.4105, 0, 0.464], ["S", "4i", 0.1529, 0, 0.6535], ["S", "4i", 0.339, 0, 0.9775], ["S", "4i", 0.4564, 0, 0.703]], "relaxed_in": "r²SCAN", "starting_structure": "a measured one from the Crystallography Open Database"}, "ground_state": {"method": "r²SCAN", "program": "our DFT code", "energy_above_hull_meV_per_atom": 16, "magnetic_order": "none"}, "notes_on_the_results": {"notes": ["Within 1.5 eV of the Fermi level the density of states, per eV and atom and averaged over about 0.1 eV, is highest (1.26) at −0.90 eV. Unaveraged, it is under 0.002, as in a gap or a very light band, from about +0.23 to +1.23 eV."]}, "run_times": {"this_property": ["Our DFT code, r²SCAN single point with density of states (17 atoms, 400 k-points, 2,268-point k-mesh for the density of states): 2.0 min on 16 vCPUs (AMD EPYC)."]}}